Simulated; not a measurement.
{"formula": "LaGeO3Cl", "space_group": "C2/m", "property": "relaxed structure and formation energy", "method": {"name": "r²SCAN", "program": "dft", "known_error": "On oxides and halides in our tests, it missed measured formation enthalpies by 0.07 eV per atom and volumes by 1% on average. Its competing phases and elements may have used any of our builds. Put on one zero, their energies agreed within 0.13 meV per atom in nine of ten, but about one magnetic run in fifty ended in another state."}, "notes": ["A learned potential took the relaxation's first steps, and DFT finished it. No distortion of lower symmetry was looked for, except any that an order of spins or orbitals brings, so the crystal may be unstable against one.", "The hull is built from a list of measured and predicted phases of these elements, in the same method. Most of those were relaxed by a learned potential and then loosely by DFT, which in a few left the potential's cell as it was.", "A label such as O1 counts that element's sites, in the structure's order.", "Our list of phases has no other structure of this formula, so none was compared.", "The gap in r²SCAN is typically 20 to 30% too narrow, by our tests."], "values": {"formation_energy_eV_per_atom": -2.604, "energy_above_hull_meV_per_atom": 60, "cohesive_energy_eV_per_atom": 5.54, "band_gap_eV": 4.66, "gap_is_direct": false, "least_direct_gap_eV": 4.96, "density_g_per_cm3": 5.05, "volume_Å3_per_atom": 16.18, "magnetic_order": "none", "dimensions_of_bonding": 3, "is_polar": false, "nearest_neighbours_Å": {"Ge–O": 1.83, "La–O": 2.28, "La–Cl": 3.03}, "neighbours": {"La": "4 O (2 at 2.28, 1 at 2.35 and 1 at 2.68 Å) and 4 Cl (2 at 3.03, 1 at 3.05 and 1 at 3.16 Å)", "Ge": "6 O at 1.83 to 2.05 Å [GeO₆ octahedron, uneven bonds, angles 80 to 101°]", "O1": "3 Ge (1 at 1.91 and 2 at 2.05 Å) and 1 La at 2.68 Å", "O2": "1 Ge at 1.83 Å and 2 La at 2.28 Å", "O3": "2 Ge at 1.85 and 1.88 Å (100° apart) and 1 La at 2.35 Å", "Cl": "4 La (2 at 3.03, 1 at 3.05 and 1 at 3.16 Å)"}, "shortest_distances_of_other_pairs_Å": {"Ge–Ge": 2.87, "La–Ge": 3.47}, "lowest_mixture_of_other_formulas": [{"formula": "GeO2", "space_group": "P4_2/mnm", "share_of_atoms": 0.5, "formation_energy_eV_per_atom": -1.818, "structure_is_from": "the Materials Project"}, {"formula": "LaOCl", "space_group": "P4/nmm", "share_of_atoms": 0.5, "formation_energy_eV_per_atom": -3.51, "structure_is_from": "the Materials Project"}], "energy_above_that_mixture_meV_per_atom": 60}, "structure": {"cell": {"a": 9.488, "b": 4.008, "c": 10.577, "beta": 105.13}, "sites": [["La", "4i", 0.2156, 0, 0.2131], ["Ge", "4i", 0.3725, 0, 0.5487], ["O", "4i", 0.1717, 0, 0.4531], ["O", "4i", 0.3466, 0, 0.7142], ["O", "4i", 0.4259, 0, 0.3895], ["Cl", "4i", 0.1143, 0, 0.9041]], "relaxed_in": "r²SCAN", "before_relaxation": {"source": "a calculated one, made by putting other elements into a structure from the Materials Project or the Crystallography Open Database and relaxing it with the learned potential PET-OMat", "space_group": "C2/m", "cell": {"a": 9.605, "b": 4.064, "c": 10.56, "beta": 105.11}, "sites": [["La", "4i", 0.2158, 0, 0.2119], ["Ge", "4i", 0.3728, 0, 0.5502], ["O", "4i", 0.1722, 0, 0.4512], ["O", "4i", 0.3466, 0, 0.718], ["O", "4i", 0.4256, 0, 0.3878], ["Cl", "4i", 0.1147, 0, 0.904]]}}, "notes_on_the_results": {"notes": ["Through its 4 O and 4 Cl, La shares edges with 5 La and 3 Ge, and corners with 4 La and 1 Ge. Through its 6 O, Ge shares edges with 3 La and 3 Ge, and corners with 1 La and 2 Ge (Ge–O–Ge 157°).", "The formation energy is relative to double hcp La, diamond Ge, O₂ molecules and Cl₂ molecules.", "No moments survive from a start with parallel spins.", "The band gap is indirect, from a point near k = (0.01, 0.38, 0.49) to Γ. The least direct gap lies at Γ. Here k is in the reciprocal axes of the conventional cell."]}, "run_times": {"relaxation_and_ground_state": ["The learned potential PET-MAD, first guess at the structure, which DFT may not use (12 atoms): 15 s on 4 vCPUs (AMD EPYC).", "r²SCAN single point, 2 runs (12 atoms): 7 s (48 k-points, spin-polarised) and 9 s (200 k-points) on 16 vCPUs (Intel Xeon).", "r²SCAN relaxation (12 atoms, 48 k-points, 6 steps): 12 s on 16 vCPUs (Intel Xeon).", "r²SCAN single point with band energies, 2 runs (12 atoms, 48 k-points): 7 s (bands at 15 k-points) and 19 s (bands at 106 k-points) on 4 vCPUs (Intel Xeon).", "r²SCAN single point with band energies (12 atoms, 48 k-points, bands at 20 k-points): 3 s on 16 vCPUs (AMD EPYC).", "Together these used 11 vCPU-minutes."]}}